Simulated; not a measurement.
{"formula": "Sr2Sb2Se5", "space_group": "Ima2", "property": "orbital make-up of the electronic states", "method": {"name": "r²SCAN+rVV10, with Löwdin's projections of the states", "program": "our DFT code", "known_error": "In our tests on 61 crystals, our DFT code and VASP agreed within 0.05 eV on a centre and 1 point on a share nine times in ten, but another choice of orbitals often changes a share by 10 to 60% of itself, and typically moves a centre by 0.1 eV, or by 0.3 for an early metal's d and 0.7 for a metal's p."}, "notes": ["Our DFT code projects the states on free atoms' orbitals, made orthogonal by Löwdin's method, and our own script averages over energy, so counts and shares are approximate.", "A shell's centre is the mean energy of the middle 80% of its filled states, over all its element's atoms, and its marks are the means around their 10% and 90% points. Its count includes its share of the bonds, so a formally empty shell has one too.", "Energies are from the valence-band top, and states are counted down to −17 eV. A shell may have gaps between its marks, so its centre is a mean and needn't be a level. Weight in a distant band can pull a mark far out, and the centre too.", "The shares of the highest filled and the lowest empty state are means over any states that are degenerate with them. Those within 0.3 eV can differ, since a flatter band nearby can outweigh that state.", "The rest of the states lies in shells that aren't named, such as most elements' outer s, or in no orbital, as between the atoms. Most metals' empty p shells aren't projected on, so their neighbours' counts and shares take in part of that weight.", "The empty d shell of Sr is projected on for the shares, and not for the counts.", "The d shell of Sr is wide enough to take in part of the neighbours' states, so its weight in the filled states can be too high.", "These states are calculated without spin–orbit coupling, which would split Sb 5p and Se 4p."], "caution": "The crystal's structure or ground state is in some doubt; see the notes after the results.", "values": {"filled_shells": {"Sb 5s": {"electrons_per_atom": 1.8, "centre_eV": -9.1, "lower_mark_eV": -13.9, "upper_mark_eV": -2.0}, "Sb 5p": {"electrons_per_atom": 2.6, "centre_eV": null, "lower_mark_eV": null, "upper_mark_eV": -1.9}, "Se 4p": {"electrons_per_atom": 4.9, "centre_eV": -2.72, "lower_mark_eV": -5.1, "upper_mark_eV": -1.3}}, "shares_within_0.3_eV_of_the_valence_band_top_percent": {"Se 4p": 50, "Sb 5s": 22, "Sb 5p": 17, "Sr 4d": 7, "the rest": 3}, "shares_within_0.3_eV_of_the_conduction_band_bottom_percent": {"Sb 5p": 63, "Se 4p": 18, "Sr 4d": 3, "Sb 5s": 1, "the rest": 16}, "shares_of_the_highest_filled_state_percent": {"Se 4p": 52, "Sb 5s": 25, "Sb 5p": 13, "Sr 4d": 8, "the rest": 2}, "shares_of_the_lowest_empty_state_percent": {"Sb 5p": 65, "Se 4p": 15, "Sr 4d": 3, "the rest": 17}}, "structure": {"cell": {"a": 18.283, "b": 7.766, "c": 7.88}, "sites": [["Sr", "8c", 0.1104, 0.0041, 0], ["Sb", "4a", 0, 0, 0.4782], ["Sb", "4b", 0.25, 0.5045, 0.0569], ["Se", "4b", 0.25, 0.695, 0.4264], ["Se", "8c", 0.0295, 0.7288, 0.2125], ["Se", "8c", 0.1456, 0.1291, 0.3746]], "relaxed_in": "r²SCAN+rVV10", "starting_structure": "a calculated one from the Alexandria database"}, "ground_state": {"method": "r²SCAN+rVV10", "program": "our DFT code", "energy_above_hull_meV_per_atom": 122, "magnetic_order": "none"}, "notes_on_the_results": {"notes": ["Part of Sb 5p lies far down, among the s bands, which pull its lower mark down to −11.5 eV, and can pull its centre too, which comes out at −4.58 eV, so neither is given as a value.", "The remaining notes are on the crystal's structure and ground state.", "In r²SCAN+rVV10, a gap as narrow as this crystal's is often half the real one, or less."]}, "run_times": {"this_property": ["Our DFT code, r²SCAN+rVV10 single point with density of states, 2 runs (18 atoms, 4×4×4 k-mesh, 8×8×8 k-mesh for the density of states): 2.1 to 2.4 min each on 16 vCPUs.", "Of these, the runs added for the analysis of the shells (methods run: r²SCAN+rVV10) used 38 vCPU-minutes.", "Of these, the runs added for the analysis of the band edges (methods run: r²SCAN+rVV10) used 33 vCPU-minutes.", "A calculation may also rest on runs that weren't added for it."]}}